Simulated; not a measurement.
{"formula": "La5Ir2", "space_group": "C2/c", "property": "dilute substitutional solute", "of": {"solute": "P"}, "method": {"name": "r²SCAN supercell, relaxed in a fixed cell and corrected for its strain", "program": "dft", "known_error": "In pure non-magnetic metals, plain r²SCAN missed 22 measured heats of solution by 0.13 eV on average and up to 0.5, 32 changes of volume by 0.6 Å³ and up to 3.8, with transition metals' the worst, and 18 bindings with a vacancy by 0.07 eV and up to 0.2, and all three heats at saturation were 0.3 to 0.7 eV too high; no compound was checked; no magnet was checked in this functional."}, "notes": ["One atom of P took the place of one of Ir or La in a ferromagnetic supercell of 56 atoms that repeats every 10.1 Å, and the atoms were relaxed in the fixed cell. Each of four unlike sites was calculated.", "An element's sites are numbered in the order in which the structure lists them.", "The values leave out spin–orbit coupling."], "caution": "The crystal's structure or ground state is in some doubt; see the notes after the results.", "values": {"replaces": "Ir", "heat_of_solution_from_its_element_eV": -3.17, "chemical_potential_of_the_replaced_atom_for_that_heat_from_its_element_eV": -2.08, "heat_of_solution_at_saturation_eV": 0.49, "change_of_volume_Å3_per_solute_atom": 2.0}, "structure": {"cell": {"a": 17.014, "b": 6.845, "c": 7.393, "beta": 94.97}, "sites": [["La", "4e", 0, 0.0736, 0.25], ["La", "8f", 0.0912, 0.3935, 0.9095], ["La", "8f", 0.2157, 0.064, 0.3294], ["Ir", "8f", 0.1126, 0.2097, 0.5812]], "relaxed_in": "r²SCAN", "starting_structure": "a calculated one from the Materials Project"}, "ground_state": {"method": "r²SCAN", "program": "dft", "energy_above_hull_meV_per_atom": 0, "magnetic_order": "ferromagnetic", "kind_of_order_is_decided_in_this_method": false}, "notes_on_the_results": {"notes": ["Its heat of solution on Ir is −3.17 eV, counted from black P (space group Cmce; measured enthalpies usually start from red P or else from white P, which lies higher), so dissolving it gives off heat. That is for the growth of the host that favours the solute most, with a chemical potential, counted from the element at 0 K, of −2.08 eV for Ir, in equilibrium with solid La₃Ir from the Materials Project. The heat would be −0.75 eV on La2, −0.58 eV on La1 and −0.57 eV on La3, in the growth that favours each. So those differences needn't be site preferences. The P prefers the site of Ir to that of La2 by 2.47 eV where the host is grown poorest in Ir, and the site of Ir to that of La2 by 2.30 eV where it is poorest in La. At saturation the heat on Ir is 0.49 eV, with chemical potentials, counted from the elements at 0 K, of −3.66 eV for P and −2.08 eV for Ir, in equilibrium with solid La₃Ir from the Materials Project and solid La₆P₅ from Alexandria. That heat depends on how stable solid La₆P₅ really is, for which only a predicted structure was used. The higher the heat at saturation, the less dissolves.", "With the P on Ir, relaxing moves the nearest atoms: 7 La by between 0.07 Å inwards and 0.29 Å outwards. The P ends 0.19 Å off the site, and as nearest neighbours has 8 La at 2.96 to 3.38 Å. By the cell's stress and the host's bulk modulus, each atom of P would swell the crystal by 2.0 Å³, or 7% of a mean atom's volume. The P has next to no moment. It changes the crystal's net moment by −0.24 μB.", "On La2 the P would change the volume by −10.3 Å³, ends 1.38 Å off the site, and has 1 Ir at 2.54 Å and 1 La at 3.03 Å. On La1 it would change the volume by +2.6 Å³, ends 1.45 Å off the site, and has 1 Ir at 2.53 Å and 2 La at 2.97 to 3.01 Å. On La3 it would change the volume by −13.3 Å³, ends 1.00 Å off the site, and has 1 Ir at 2.52 Å.", "No site between the atoms was calculated. Each cell was relaxed again after the P had been pushed 0.3 Å off its place, so that no symmetry could hold it. That lowered the cell's energy by 0.02 eV for the lone P on La2 and 0.12 eV for the lone P on La1, and the results above are for those forms. A lower form may still have been missed. Zero-point motion and the entropy of vibrations are left out.", "The remaining notes are on the crystal's structure and ground state.", "The magnetic order is undecided, since the lowest states are too close to rank with confidence. DFT often gives a metal weak moments that the real one lacks, so this one's may not be real."]}, "run_times": {"this_property": ["Choice of a supercell: 2 s on 16 vCPUs (AMD EPYC).", "r²SCAN single point, 3 runs (14 atoms, 384 k-points, spin-polarised): 8.6 to 9.2 min each on 16 vCPUs (AMD EPYC), summing to 27 min.", "r²SCAN single point, 11 runs (56 atoms, 96 k-points, spin-polarised): 14 to 22 min each on 32 vCPUs (AMD EPYC), summing to 3.2 h.", "r²SCAN relaxation in a fixed cell, 14 runs (56 atoms, 12 k-points, spin-polarised): from 8.2 min (4 steps) to 32 min (18 steps) on 16 vCPUs (AMD EPYC), summing to 4.0 h.", "Together these used 174 vCPU-hours.", "Its runs, timed or not, include those on the perfect crystal, but not any shared ones behind its elements' energies and its competing phases."]}}